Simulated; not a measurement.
{"material": "I4/mcm Fe₂B(101) on R3m KNO₃(11-20)", "family": "metals on semiconductors and insulators", "design": {"substrate": "KNO3", "film": "Fe2B", "fit": 1}, "method": "One abrupt interface between two stoichiometric slabs in vacuum, at 0 K, with the film strained to the substrate. Indices are on the axes of each space group's standard setting. Each crystal was relaxed beforehand in r²SCAN+rVV10 in VASP. The learned potential PET-MAD ranked its faces and endings, and with D3 chose the arrangement, and but for magnetic metals and some other magnets set the film's thinning and inner displacements and each slab's far face, which DFT holds as they are. r²SCAN+rVV10 in our DFT code (PAW, 480 eV, dipole correction) relaxed up to 6 Å on each side of the interface, and the same atoms of each slab alone, for up to three pairs of endings. The values are those of the pair with the highest work of separation less the cost of its two cuts, which is the potential's less what the bare slabs gain in DFT. Band edges are those of the unstrained bulk crystals in HSE06, plus any spin–orbit shift from r²SCAN in VASP, lined up by the atoms' potentials in each slab's middle, and followed to the interface along any field there.", "check_against_measurements": {"summary": "The barriers were compared with published measurements on 249 pairs, whatever face was measured and with a pair's two barriers related by its measured gap, and were 0.45 eV off for electrons and 0.53 for holes (root mean square), with the largest misses on wide gaps. Their differences between two substrates under one metal beat predicting none, though for electrons only narrowly without the gaps of over 5 eV, but those between two metals on one substrate didn't: they were 0.44 eV off against 0.38, though 70% of those measured at 0.2 eV or more had the right sign. The works were compared with those of 62 pairs, mostly from liquid drops on ceramics or glass and then raised by 28% (the median by which the solid metals' calculated surface energies exceed their liquids' measured surface tensions), and were 0.76 J/m² too high on average, most of all on nitrides, SiC and diamond, and their differences were worse than predicting none (1.04 against 0.54 J/m²). The dipole is unchecked. Where two metals' barriers were calculated to differ by 0.65 eV or more, the measured difference was typically a third of that, so a ranking of metals is the calculation's, and may not hold in real contacts. The 25 electron barriers that were calculated at 0.6 eV or less, with 1.5 eV or more for holes, were 0.5 eV too low on average. About a fifth of the library was added after this comparison: most of its magnets, ordered alloys and semimetals, every crystal of over 24 atoms, and those with Pr, Nd or a noble gas. Eleven electron barriers with those metals, seven of them Cr's, were then 0.77 eV off, or 0.43 without Cr on BN, which was 2.2 eV too low. Three more were stopped unfinished.", "properties": {"electron barrier": {"bar": "missed, with an error in a change of substrate of 0.63 eV, against a bar of 0.40 and 1.31 for predicting no change", "least_change_taken_as_resolved": "0.65 eV"}, "hole barrier": {"bar": "missed, with an error in a change of substrate of 0.80 eV, against a bar of 0.40 and 1.71 for predicting no change", "least_change_taken_as_resolved": "0.8 eV"}}, "failed": {"a barrier's change between two metals on one substrate": "an error of 0.44 eV, against a bar of 0.40 and 0.38 for predicting no change", "work of separation": "an error in a change of 1.04 J/m², against a bar of 0.45 and 0.54 for predicting no change"}}, "known_limit": "Against measurements of liquid metals on crystals with a gap, this method's works of separation did worse than predicting no change. They are those of ideal, clean faces, and can be many times the measured ones, above all on diamond, SiC and nitrides.", "warnings": ["Nothing tests how far the two crystals would react in time, or whether this interface could be grown. Other faces, endings or oxygen contents can give very different values."], "caution": "Some of these results are doubtful; see the notes after them.", "substrate": {"formula": "KNO3", "space_group": "R3m", "lattice_lengths_A": [5.436, 5.436, 8.236], "face": "(11-20)", "cells_in_the_ending": 1, "outer_planes_before_relaxing": "O, KNO at 1.1 Å, O at 2.2 Å, O at 2.7 Å", "on_the_relaxed_bare_face": "each element's outermost atom lies at a depth of 0.0 Å for O, 0.8 Å for K and 0.9 Å for N", "hse06_gap_eV": 5.05, "r2scan_rvv10_gap_without_spin_orbit_coupling_eV": 3.55, "spin_orbit_coupling_included": false, "bare_ionisation_energy_eV": 7.63, "bare_electron_affinity_eV": 2.58}, "film": {"formula": "Fe2B", "space_group": "I4/mcm", "lattice_lengths_A": [5.081, 5.081, 4.226], "face": "(101)", "cells_in_the_ending": 1, "outer_planes_before_relaxing": "FeB, Fe at 0.5 Å, FeB at 1.8 Å, Fe at 2.2 Å", "on_the_relaxed_bare_face": "each element's outermost atom lies at a depth of 0.0 Å for Fe and 0.3 Å for B", "note": "The lattice lengths are the unstrained crystal's, and the bare levels the strained film's.", "bare_work_function_eV": 4.21}, "fit": "3 cells of Fe₂B(101) on 2 of KNO₃(11-20), with [10-1] along [2-201], in 51.7 Å² and 133 atoms; the film is strained by +3.8% and −1.1% in the plane and −1.5% along its normal", "values": {"electron_barrier_eV": 0.82, "hole_barrier_eV": 4.23, "work_of_separation_J_per_m2": 2.04, "shortest_distance_across_A": 1.39, "interface_dipole_eV": 0.82}, "standard_errors": {}, "definitions": {"electron_barrier_eV": "The substrate's conduction edge less the Fermi level.", "hole_barrier_eV": "The Fermi level less the substrate's valence edge.", "work_of_separation_J_per_m2": "The energy to part the interface into two relaxed slabs, with the film still strained.", "shortest_distance_across_A": "The shortest distance between an atom of the substrate and one of the film.", "interface_dipole_eV": "How far joining raises the film's levels against the substrate's, from where a common vacuum level puts them."}, "search": ["the learned potential PET-MAD, with D3's dispersion, relaxed 32 placings, and has a work of separation of 2.02 J/m² for this one", "KNO₃ ends, before relaxing and in one cell of its face, in O, KNO at 1.1 Å, O at 2.2 Å, O at 2.7 Å", "Fe₂B ends, before relaxing and in one cell of its face, in FeB, Fe at 0.5 Å, FeB at 1.8 Å, Fe at 2.2 Å", "the potential has no spin, and was given Cr in place of Fe", "in the search, ferromagnetic Fe₂B kept its bulk's structure throughout"], "other_endings": [], "bonding": "shortest distance across 1.39 Å (B–O, the film's atom first); contacts within 1.17 times their covalent radii and 0.7 Å of both atoms' shortest: B–O 3.9 per nm² at 1.39–1.40 Å, Fe–O 7.7 per nm² at 1.93–2.18 Å", "structure": {"cell_A": [[-2.917, 6.199, 0.0], [-5.423, -6.199, 0.0], [0.0, 0.0, 44.8]], "symbols": "O K N O O O K N O O O K N O O O K N O O O K N O O O K N O O O K N O O O K N O O O K N O O O K N O O O K N O O O K N O O O K N O O O K N O O Fe B Fe Fe B Fe Fe B Fe Fe B Fe Fe B Fe Fe B Fe Fe B Fe Fe B Fe Fe B Fe Fe B Fe Fe B Fe Fe B Fe Fe B Fe Fe B Fe Fe B Fe Fe B Fe Fe B Fe Fe B Fe Fe B Fe Fe B Fe Fe B Fe", "substrate_atoms": 70, "positions_from_the_learned_potential_A": [[-6.31, -1.62, 7.25], [-4.22, 0.01, 8.11], [-6.33, -2.46, 8.18], [-5.64, -3.5, 8.11], [-7.03, -2.25, 9.2], [-2.22, 0.82, 9.76], [-4.85, -3.17, 10.85], [-1.75, 0.39, 10.84], [-4.96, -0.42, 10.83], [-2.21, 0.8, 11.93], [-7.0, -2.28, 12.5], [-4.23, -0.07, 13.6], [-6.53, -2.7, 13.6], [-5.58, -3.52, 13.6], [-7.0, -2.28, 14.69], [-2.2, 0.82, 15.22], [-4.86, -3.17, 16.31], [-1.74, 0.4, 16.31], [-4.95, -0.42, 16.31], [-2.2, 0.82, 17.41], [-7.0, -2.28, 17.94], [-4.23, -0.07, 19.03], [-6.53, -2.7, 19.03], [-5.58, -3.52, 19.03], [-7.0, -2.28, 20.12], [-2.15, 0.77, 20.78], [-4.79, -3.09, 21.73], [-1.7, 0.35, 21.87], [-4.98, -0.31, 21.9], [-2.1, 0.85, 22.96], [-6.0, -2.56, 24.12], [-4.29, 0.38, 24.48], [-6.29, -2.94, 25.26], [-6.0, -4.09, 25.69], [-6.85, -2.07, 26.08], [-2.14, -1.62, 7.25], [-0.05, 0.01, 8.11], [-2.16, -2.46, 8.18], [-4.38, 2.7, 8.11], [-2.86, -2.25, 9.2], [-6.39, 0.82, 9.76], [-3.6, 3.03, 10.85], [-5.92, 0.39, 10.84], [-0.79, -0.42, 10.83], [-6.38, 0.8, 11.93], [-2.83, -2.28, 12.5], [-0.06, -0.07, 13.6], [-2.36, -2.7, 13.6], [-4.32, 2.68, 13.6], [-2.83, -2.28, 14.69], [-6.37, 0.82, 15.22], [-3.6, 3.03, 16.31], [-5.91, 0.4, 16.31], [-0.78, -0.42, 16.31], [-6.37, 0.82, 17.41], [-2.83, -2.28, 17.94], [-0.06, -0.07, 19.03], [-2.36, -2.7, 19.03], [-4.32, 2.68, 19.03], [-2.83, -2.28, 20.12], [-6.46, 0.83, 20.8], [-3.57, 2.97, 21.59], [-6.02, 0.39, 21.88], [-0.84, -0.56, 21.88], [-6.59, 0.7, 22.97], [-2.55, -2.64, 23.49], [-3.07, 5.78, 24.56], [-2.71, -2.24, 24.64], [-4.83, 3.36, 25.51], [-2.86, 0.9, 26.56], [-4.67, -3.11, 37.55], [-5.61, -5.05, 37.28], [-1.83, 2.66, 37.02], [-6.3, -1.62, 35.95], [-7.94, -0.11, 35.68], [-5.12, -4.11, 35.42], [-1.81, 2.62, 34.35], [-7.34, -1.38, 34.08], [-0.64, 0.13, 33.82], [-5.1, -4.16, 32.75], [-6.74, -2.65, 32.48], [-2.26, 1.62, 32.22], [-0.62, 0.08, 31.15], [-6.15, -3.92, 30.88], [-2.36, 3.79, 30.62], [-2.24, 1.57, 29.55], [-5.55, -5.18, 29.28], [-5.66, -2.98, 29.02], [-2.34, 3.75, 27.95], [-7.87, -0.25, 27.68], [-1.17, 1.26, 27.41], [-3.84, 1.02, 37.55], [-4.78, -0.91, 37.28], [-6.42, 0.6, 37.02], [-5.46, 2.51, 35.95], [-4.18, -2.18, 35.68], [-4.29, 0.02, 35.42], [-6.4, 0.55, 34.35], [-3.59, -3.45, 34.08], [-5.23, -1.94, 33.82], [-4.27, -0.02, 32.75], [-5.91, 1.48, 32.48], [-6.85, -0.45, 32.22], [-5.2, -1.98, 31.15], [-5.31, 0.22, 30.88], [-4.03, -4.47, 30.62], [-6.83, -0.49, 29.55], [-4.71, -1.05, 29.28], [-4.82, 1.15, 29.02], [-4.01, -4.52, 27.95], [-4.12, -2.32, 27.68], [-5.76, -0.81, 27.41], [-3.0, 5.15, 37.55], [-3.94, 3.22, 37.28], [-2.67, -1.47, 37.02], [-1.71, 0.44, 35.95], [-3.35, 1.95, 35.68], [-3.45, 4.15, 35.42], [-2.65, -1.51, 34.35], [-2.75, 0.69, 34.08], [-4.39, 2.19, 33.82], [-3.43, 4.11, 32.75], [-2.15, -0.58, 32.48], [-3.1, -2.52, 32.22], [-4.37, 2.15, 31.15], [-4.48, 4.35, 30.88], [-3.2, -0.34, 30.62], [-3.08, -2.56, 29.55], [-3.88, 3.08, 29.28], [-1.07, -0.92, 29.02], [-3.18, -0.38, 27.95], [-3.28, 1.82, 27.68], [-4.92, 3.32, 27.41]], "relaxed_positions_A": [[-6.31, -1.62, 7.25], [-4.22, 0.01, 8.11], [-6.33, -2.46, 8.18], [-5.64, -3.5, 8.11], [-7.03, -2.25, 9.2], [-2.22, 0.82, 9.76], [-4.85, -3.17, 10.85], [-1.75, 0.39, 10.84], [-4.96, -0.42, 10.83], [-2.21, 0.8, 11.93], [-7.0, -2.28, 12.5], [-4.23, -0.07, 13.6], [-6.53, -2.7, 13.6], [-5.58, -3.52, 13.6], [-7.0, -2.28, 14.69], [-2.2, 0.82, 15.22], [-4.86, -3.17, 16.31], [-1.74, 0.4, 16.31], [-4.95, -0.42, 16.31], [-2.2, 0.82, 17.41], [-7.0, -2.28, 17.94], [-4.23, -0.07, 19.03], [-6.53, -2.7, 19.03], [-5.58, -3.52, 19.03], [-7.0, -2.28, 20.12], [-2.21, 0.82, 20.62], [-4.84, -3.15, 21.83], [-1.82, 0.29, 21.69], [-5.03, -0.4, 21.8], [-2.33, 0.63, 22.78], [-6.81, -2.75, 23.67], [-4.44, 0.17, 24.49], [-7.02, -3.31, 24.78], [-6.04, -4.0, 25.21], [-7.23, -0.97, 26.38], [-2.14, -1.62, 7.25], [-0.05, 0.01, 8.11], [-2.16, -2.46, 8.18], [-4.38, 2.7, 8.11], [-2.86, -2.25, 9.2], [-6.39, 0.82, 9.76], [-3.6, 3.03, 10.85], [-5.92, 0.39, 10.84], [-0.79, -0.42, 10.83], [-6.38, 0.8, 11.93], [-2.83, -2.28, 12.5], [-0.06, -0.07, 13.6], [-2.36, -2.7, 13.6], [-4.32, 2.68, 13.6], [-2.83, -2.28, 14.69], [-6.37, 0.82, 15.22], [-3.6, 3.03, 16.31], [-5.91, 0.4, 16.31], [-0.78, -0.42, 16.31], [-6.37, 0.82, 17.41], [-2.83, -2.28, 17.94], [-0.06, -0.07, 19.03], [-2.36, -2.7, 19.03], [-4.32, 2.68, 19.03], [-2.83, -2.28, 20.12], [-6.43, 0.84, 20.69], [-3.54, 2.96, 21.73], [-6.05, 0.34, 21.77], [-0.89, -0.55, 21.67], [-6.67, 0.6, 22.83], [-2.68, -2.65, 23.37], [-3.29, 5.68, 24.37], [-2.75, -2.33, 24.58], [-5.04, 3.06, 25.36], [-2.75, 0.89, 26.37], [-4.57, -3.03, 37.46], [-5.51, -4.96, 37.19], [-1.72, 2.74, 36.93], [-6.19, -1.54, 35.86], [-7.83, -0.03, 35.59], [-5.02, -4.03, 35.33], [-1.7, 2.7, 34.26], [-7.23, -1.3, 33.99], [-0.53, 0.21, 33.73], [-5.0, -4.07, 32.66], [-6.64, -2.57, 32.39], [-2.16, 1.69, 32.11], [-0.51, 0.15, 31.06], [-6.03, -3.88, 30.75], [-2.22, 3.85, 30.51], [-2.17, 1.66, 29.36], [-5.49, -5.03, 29.25], [-5.59, -2.91, 28.91], [-2.35, 3.74, 27.77], [-7.74, -0.15, 27.4], [-0.92, 1.47, 27.25], [-3.73, 1.1, 37.46], [-4.67, -0.83, 37.19], [-6.31, 0.68, 36.93], [-5.35, 2.59, 35.86], [-4.08, -2.1, 35.59], [-4.18, 0.1, 35.33], [-6.29, 0.64, 34.26], [-3.48, -3.37, 33.99], [-5.12, -1.86, 33.73], [-4.16, 0.06, 32.66], [-5.8, 1.57, 32.39], [-6.73, -0.37, 32.1], [-5.08, -1.92, 31.07], [-5.16, 0.25, 30.72], [-3.89, -4.41, 30.52], [-6.75, -0.42, 29.41], [-4.58, -0.98, 29.23], [-4.65, 1.22, 28.84], [-3.91, -4.45, 27.91], [-4.02, -2.23, 27.74], [-5.61, -0.88, 27.42], [-2.9, 5.24, 37.46], [-3.84, 3.3, 37.19], [-2.56, -1.39, 36.93], [-1.6, 0.53, 35.86], [-3.24, 2.04, 35.59], [-3.35, 4.23, 35.33], [-2.54, -1.43, 34.26], [-2.64, 0.77, 33.99], [-4.28, 2.28, 33.73], [-3.33, 4.19, 32.66], [-2.05, -0.5, 32.39], [-2.98, -2.44, 32.12], [-4.26, 2.21, 31.05], [-4.32, 4.41, 30.74], [-3.04, -0.28, 30.51], [-2.95, -2.5, 29.47], [-3.82, 3.24, 29.24], [-0.92, -0.8, 28.85], [-3.06, -0.42, 27.77], [-3.18, 1.79, 27.32], [-4.83, 3.32, 27.32]], "largest_force_eV_per_A": 0.03}, "notes_on_the_results": {"warnings": ["The joined cell has rearranged, moving an atom of O in KNO₃ by 3.3 Å, and another search could end elsewhere.", "The crystals have begun to react or mix, and the values include that. These atoms have lost at least half of their shortest bonds to their own crystal, and are bonded to the other: 2 O of KNO₃ (from N to B).", "The calculated cell of KNO₃ differs in shape from its measured one by over 5%, so the fit and the strains may not be the real crystal's."]}, "run_times": ["structure search with the learned potential PET-MAD and D3 (133 atoms): 339 s on 16 vCPUs (Intel Xeon).", "r²SCAN+rVV10 potentials and edges of a bulk crystal in our DFT code (5 atoms): 4 s on 16 vCPUs (AMD EPYC).", "HSE06 band edges of a bulk crystal in our DFT code (5 atoms): 14 s on 16 vCPUs (AMD EPYC).", "r²SCAN+rVV10 relaxation of a slab in our DFT code, 5 runs (63 to 133 atoms): 80 to 2,944 s each on 16 vCPUs (Intel Xeon).", "r²SCAN+rVV10 single point of a slab in our DFT code (133 atoms): 266 s on 60 vCPUs (AMD EPYC).", "r²SCAN+rVV10 single point of a slab in our DFT code, 2 runs (63 to 70 atoms): 89 to 117 s each on 16 vCPUs (Intel Xeon)."]}